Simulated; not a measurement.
{"formula": "KNaSO4", "space_group": "P-3m1", "property": "effective masses", "method": {"name": "r²SCAN without spin–orbit coupling or phonons, as the bare bands' conductivity masses, averaged over each edge's carriers at 300 K", "program": "The DFT code and BoltzTraP2 26.3.1", "known_error": "We have no test on bands as narrow as its holes', whose masses depend strongly on the functional, and whose real carriers often hop as small polarons, while in our tests the electrons' masses of 12 semiconductors were 8% off HSE06's."}, "notes": ["A carrier's mass is the harmonic mean over directions.", "The distance to the next band is the least at one k-point, among the states within 0.1 eV of the edge.", "Coordinates of k are in the reciprocal axes of the conventional cell.", "The remaining notes are on the crystal's structure and ground state.", "A real form can lie above another if it is made at high pressure or temperature. DFT can also misrank two forms, as r²SCAN puts rutile above anatase, and hcp Co above bcc.", "The gap in r²SCAN is typically 20 to 30% too narrow, by our tests."], "caution": "The crystal's structure or ground state is in some doubt; see the notes after the results.", "values": {"electron_mass_mₑ": 0.54, "electron_masses_by_direction_mₑ": {"in the ab plane": 0.53, "along c": 0.57}, "electron_density_of_states_mass_mₑ": 0.54, "effective_density_of_conduction_states_at_300_K_per_cm3": 9.9e+18, "conduction_bottom_at": "Γ", "distance_to_the_next_conduction_band_eV": 2.17, "hole_mass_mₑ": 6.4, "hole_masses_by_direction_mₑ": {"in the ab plane": 6.4, "along c": 6.5}, "hole_density_of_states_mass_mₑ": 19, "effective_density_of_valence_states_at_300_K_per_cm3": 2.2e+21, "valence_top_at": "near k = (0, 0.32, 0.13)", "distance_to_the_next_valence_band_eV": 0.0}, "structure": {"cell": {"a": 5.584, "c": 7.15}, "sites": [["K", "2d", "1/3", "2/3", 0.1629], ["Na", "1a", 0, 0, 0], ["Na", "1b", 0, 0, 0.5], ["S", "2d", "1/3", "2/3", 0.7175], ["O", "2d", "1/3", "2/3", 0.5139], ["O", "6i", 0.1888, 0.8112, 0.7912]], "relaxed_in": "r²SCAN", "starting_structure": "a calculated one from the Materials Project"}, "ground_state": {"method": "r²SCAN", "program": "dft", "energy_above_hull_meV_per_atom": 34, "magnetic_order": "none"}, "notes_on_the_results": {"notes": ["The remaining notes are on the crystal's structure and ground state.", "Another structure of this formula, one from the Materials Project in space group P3m1, lies 20 meV per atom below the crystal."]}, "run_times": {"this_property": ["r²SCAN single point with band energies, 2 runs (14 atoms, 4×4×4 k-mesh): 7 s (bands at 1 k-point) and 12 s (bands at 38 k-points) on 4 vCPUs (AMD EPYC).", "r²SCAN single point with band energies, 4 runs (14 atoms, 4×4×4 k-mesh): from 7 s (bands at 229 k-points) to 11 s (bands at 320 k-points) on 16 vCPUs (AMD EPYC), summing to 35 s.", "BoltzTraP2, band interpolation and Boltzmann transport (14 atoms, 7 bands, 491 irreducible k-points): 5 s on 4 vCPUs (AMD EPYC).", "Together these used 11 vCPU-minutes."]}}